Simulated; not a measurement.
{"property": "core-level binding energies and their shifts (XPS)", "surface": "bare MgO(100)", "species": "CO2 (carbon dioxide), adsorbed whole. Its C is bonded to 1 O of the surface; 2 of its O are each bonded to 1 Mg of the surface.", "structure_from": "r²SCAN+rVV10 in our DFT code relaxed it, after a search with a learned potential. It's the lowest structure found in which the adsorbate stays whole, and its reactions, which may lead lower, weren't searched for. In that functional it lies at -0.80 eV from the clean slab and the free adsorbate.", "series": ["Core levels after adsorption of oxidants on bare MgO(100), changing the oxidant", "Core levels after adsorption of CO2 on bare oxides, changing the oxide"], "slab": "The slab was cut from the bulk crystal, with 3 planes, of which the lowest is held. Its back is bare and relaxed. Here its cell has 48 Mg, 50 O and C in all, on 1.41 nm², which makes 0.71 of the added species per nm².", "definition": "A binding energy is the energy that takes one electron out of that atom's core shell, with the other electrons relaxed and the nuclei held, as in the main line of an X-ray photoelectron spectrum (XPS). It counts from the clean face's vacuum level, with the substrate's own lines held where they are on the clean face, as spectra are aligned in practice. A measured spectrum counts from the sample's Fermi level, and so lies several eV lower, so it's the distances between the lines here, the substrate's included, that compare with one. A shift is this line less the other, so that a positive one is a higher binding energy. Its initial-state part is the change in the depth of the shell's Kohn–Sham level without a hole, and its final-state part is the rest, which is negative where the hole is better screened. Satellites, multiplets and vibrations are left out.", "method": "Plane-wave PAW DFT in VASP 6.6.1, in r²SCAN, HSE06 and PBEsol, all on that one structure, with a cutoff of 450 eV, real-space projectors, Gaussian smearing of 0.05 eV, the Γ point, and the Coulomb kernel cut off across the vacuum. The PAW files are Mg_GW, O and C. Each energy is the difference of two self-consistent total energies, with and without the hole (ΔSCF). The hole is spherical and has no spin, and the rest of the core is frozen. The runs have no spin. The electron leaves the slab. Our own classical correction turns the thin slab, with a hole in every cell, into a thick solid with one hole. It treats the hole as a charge in a layered dielectric (after Komsa and Pasquarello, Phys. Rev. Lett. 110, 095505, 2013), whose permittivity is the slab's own answer to a field in r²SCAN. With a hole the bands' fillings are held, with few or no empty bands, so VASP's warnings of too few bands and of their order are expected. The energy is minimised until a step gains under 3 meV, or for at most 16 steps (twice, if those still gain over 30), in PBEsol from the ground state's orbitals, and then in each other functional from the last one's. That aims at the state which grows out of the ground state, though where the hole pulls an empty level down, electrons can drift into it. Charges are Bader's, from critic2, and count the hole's own. They're only a rough guide to a shift, since a hole makes its atom's basin swell, and the border between two atoms of one element moves easily. So a species' gain of Bader electrons overstates what the hole draws from the slab, most of all where its atom is bonded to the surface. A bond here is a distance within about 0.4 Å of the sum of two covalent radii.", "scale": "The calculation gives only differences, so each functional is made to match one measured line of each element, which no shift depends on: O 1s at 539.9 eV in H2O gas (as given by Ozaki et al., 2016); C 1s at 290.84 eV in CH4 gas (as given by Wang and Chong, 2025); Mg 2p3/2 at 49.5 eV from the Fermi level in magnesium (as given by the X-Ray Data Booklet), with HSE06 made to match r²SCAN on MgCp2 gas instead. ", "known_errors": "Our lab check was on OH, water and small molecules on oxides, half of them on TiO₂. r²SCAN missed 14 measured shifts between two lines of one element in one sample by 0.30 eV on average, or 11% of their mean size (HSE06 by 0.31 eV and PBEsol by 0.29 eV), and by 1.1 at most, and had the right sign in 14 of the 14 of 0.2 eV or more. It missed 4 distances between lines of unlike elements by 0.34 eV on average, or 0.16% (HSE06 by 0.26 eV and PBEsol by 0.53 eV), and by 0.5 at most. That met our own marks. The scale of Mg is set in a metallic crystal, and carries over to other materials less well. On such scales r²SCAN's binding energies of gases were off from measurements by -0.1 to +0.1 eV for Sn, -1.2 to -0.3 eV for Ti, -1.1 to -0.3 eV for Cr, +0.3 to +0.4 eV for Fe and +0.2 to +0.9 eV for Co (at most 0.3%), and no other element was tested. A distance between such a line and another element's has that error too, and shifts between like compounds should be surer. On the molecules by which we chose the PAW files, r²SCAN's shifts differed on average from those of all-electron PySCF, whose whole core relaxes, by 0.03 eV for O (2%; 8 molecules; 0.05 eV in the final-state part alone), 0.05 eV for C (1%; 10 molecules; 0.03 eV in the final-state part alone) and 0.29 eV for Mg (12%; 4 molecules; 0.07 eV in the final-state part alone). In tests on a few insulators and semiconductors, a line moved by 0.03 eV on average and 0.16 at most with the holes twice as far apart, at the same coverage (21 holes, in PBEsol); by 0.03 eV on average and 0.10 at most with a thicker slab (9 holes, in PBEsol); by 0.01 eV on average and 0.08 at most with a finer k-mesh (15 holes, in PBEsol); by 0.03 eV on average and 0.13 at most with a cutoff of 600 eV and exact projectors (9 holes, in r²SCAN). Between our thin slabs of one compound, the distance of the substrate's own lines from each other varies by up to about 0.4 eV (0.7 in SrTiO₃). No shift of a surface species from a free molecule was checked against measurements, and such a one also has the error of the face's vacuum level. The lines are for this coverage, and include the field of the species in the other cells. In three PBEsol tests outside metals, a quarter of the coverage moved a line by 0.14 to 0.37 eV, or 14 to 27% of the species' change to the vacuum level. A line also depends on its structure: bonds 0.02 Å shorter moved one molecule's Hf 4f by 0.22 eV.", "substrate": {"about": "Its own lines are of a hole on one atom near the clean slab's middle, which is only 2 Å under its outermost atoms, moved by their initial-state shifts to the mean of that element's atoms there.", "binding_energy_eV": {"Mg 2p3/2": {"r²SCAN": 53.14, "HSE06": 53.14, "PBEsol": 53.01}, "O 1s": {"r²SCAN": 533.87, "HSE06": 533.69, "PBEsol": 534.04}}, "electronic_permittivity_in_the_slab's_middle_in_r²SCAN": 3.1, "change_of_the_vacuum_level_from_the_clean_face's_in_r²SCAN_eV": 0.78}, "lines": [{"line": "O 1s", "atom": "O1", "which_is": "O in CO2, bonded to C, and to Mg of the surface", "atoms_like_it_with_itself": 2, "bond_lengths_ang": {"C": [1.24], "surface Mg": [2.14]}, "height_over_the_clean_face's_outermost_heavy_atom_ang": 2.0, "binding_energy_eV": {"r²SCAN": 536.12, "HSE06": 536.03, "PBEsol": 536.17}, "shifts": [{"from": "the substrate's own line", "eV": {"r²SCAN": 2.25, "HSE06": 2.34, "PBEsol": 2.13}, "initial-state_part_in_r²SCAN_eV": 1.47, "final-state_part_in_r²SCAN_eV": 0.78}, {"from": "free CO2's O bonded to C", "eV": {"r²SCAN": -5.32, "HSE06": -5.39, "PBEsol": -5.25}, "initial-state_part_in_r²SCAN_eV": -3.27, "final-state_part_in_r²SCAN_eV": -2.05}], "in_r²SCAN": {"bader_charge_without_and_with_the_hole_e": [-1.28, -0.71], "species'_gain_of_bader_electrons_with_the_hole": 0.28, "correction_for_the_hole's_images_already_included_eV": 2.09}}, {"line": "C 1s", "atom": "C2", "which_is": "C in CO2, bonded to 2 O, and to O of the surface", "atoms_like_it_with_itself": 1, "bond_lengths_ang": {"O": [1.24, 1.24], "surface O": [1.43]}, "height_over_the_clean_face's_outermost_heavy_atom_ang": 1.5, "doubt": "Its energy was slow to settle, probably as electrons drifted into a level that the hole pulls down. So every functional's value may include some or all of that transfer, and a measured line may be split, or lie higher. ", "binding_energy_eV": {"r²SCAN": 293.84, "HSE06": 294.08, "PBEsol": 293.66}, "shifts": [{"from": "free CO2's C bonded to 2 O", "eV": {"r²SCAN": -3.79, "HSE06": -3.83, "PBEsol": -3.72}, "initial-state_part_in_r²SCAN_eV": -1.32, "final-state_part_in_r²SCAN_eV": -2.47}], "in_r²SCAN": {"bader_charge_without_and_with_the_hole_e": [2.17, 0.86], "species'_gain_of_bader_electrons_with_the_hole": 0.7, "correction_for_the_hole's_images_already_included_eV": 2.03}}, {"line": "Mg 2p3/2", "atom": "Mg3", "which_is": "surface Mg bonded to 5 O, and to O of the species", "atoms_like_it_with_itself": 2, "bond_lengths_ang": {"O": [2.02, 2.13, 2.13, 2.2, 2.23], "species O": [2.14]}, "height_over_the_clean_face's_outermost_heavy_atom_ang": 0.1, "binding_energy_eV": {"r²SCAN": 53.95, "HSE06": 54.0, "PBEsol": 53.8}, "shifts": [{"from": "the substrate's own line", "eV": {"r²SCAN": 0.8, "HSE06": 0.85, "PBEsol": 0.79}, "initial-state_part_in_r²SCAN_eV": 0.5, "final-state_part_in_r²SCAN_eV": 0.3}], "in_r²SCAN": {"bader_charge_without_and_with_the_hole_e": [1.69, 2.29], "correction_for_the_hole's_images_already_included_eV": 1.89}}, {"line": "O 1s", "atom": "O4", "which_is": "surface O bonded to 5 Mg, and to C of the species", "atoms_like_it_with_itself": 1, "bond_lengths_ang": {"Mg": [2.2, 2.2, 2.23, 2.24, 2.24], "species C": [1.43]}, "height_over_the_clean_face's_outermost_heavy_atom_ang": 0.1, "binding_energy_eV": {"r²SCAN": 536.35, "HSE06": 536.27, "PBEsol": 536.41}, "shifts": [{"from": "the substrate's own line", "eV": {"r²SCAN": 2.48, "HSE06": 2.57, "PBEsol": 2.37}, "initial-state_part_in_r²SCAN_eV": 2.19, "final-state_part_in_r²SCAN_eV": 0.29}], "in_r²SCAN": {"bader_charge_without_and_with_the_hole_e": [-1.42, -0.82], "correction_for_the_hole's_images_already_included_eV": 1.95}}], "agreement_of_the_functionals": {"shifts_whose_sign_they_agree_on": 5, "shifts_whose_sign_they_disagree_on": 0, "their_mean_span": "0.15 eV, or 5% of the shifts' mean size"}, "clean_face's_top_atoms'_binding_energies_in_r²SCAN_eV": ["O bonded to 5 Mg, 0.0 Å deep: 533.71", "Mg bonded to 5 O, 0.0 Å deep: 53.87"], "structure": {"about": "In Å, with z along the outward normal. The atoms with lines are numbered, and the rest of the species and the slab's nearest atoms follow.", "cell_ang": [[11.866, 0.0, 0.0], [0.0, 11.866, 0.0], [0.0, 0.0, 17.0]], "atoms": ["O1 0.00 0.00 0.00", "C2 0.80 -0.81 -0.50", "Mg3 2.36 -2.36 -1.86", "O4 0.80 -0.81 -1.93", "O 1.61 -1.61 0.00", "O 3.79 -3.79 -1.99", "O 0.78 -3.78 -2.02", "O 3.78 -0.78 -2.02", "Mg -0.75 0.75 -1.86", "Mg 0.80 -0.81 -4.17", "O 2.27 -2.28 -4.09", "Mg -0.78 -2.39 -2.07", "Mg 2.38 0.78 -2.07", "Mg 2.28 -5.26 -2.04", "Mg 5.26 -2.28 -2.04", "O 0.83 2.17 -2.02", "O -2.17 -0.83 -2.02", "Mg 3.76 -3.77 -4.11", "O -0.67 0.66 -4.09", "O -0.67 -2.28 -4.11", "O 2.28 0.67 -4.11", "Mg 0.81 -3.77 -4.11", "Mg 3.77 -0.82 -4.11"]}, "run_times": ["the ground state of a slab in VASP, in PBEsol and then r²SCAN and then HSE06, with its answer to a field (99 atoms): 582 s on 16 vCPUs (AMD EPYC).", "a core hole of a slab in VASP, in PBEsol and then r²SCAN and then HSE06, 4 runs (99 atoms): 214 to 579 s each on 16 vCPUs (AMD EPYC)."]}